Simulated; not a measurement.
{"formula": "BiSc3(BO3)4", "space_group": "R32", "property": "refractive index and optical absorption", "method": {"name": "r²SCAN with spin–orbit coupling, by independent particles, with the shift that would give HSE06's gap without the coupling, and without excitons, local fields or phonons", "program": "dft", "known_error": "In our tests it missed 15 measured gaps of compounds of Tl, Pb or Bi by 0.4 eV on average, mostly too low, and eight refractive indices were 4% too high."}, "notes": ["Each transition is smeared by 0.1 eV, which limits how well an onset is placed.", "The remaining notes are on the crystal's structure and ground state.", "With spin–orbit coupling a gap in r²SCAN is usually too narrow, so it needn't be nearer the real one than the gap without."], "values": {"refractive_index_at_long_wavelengths": 1.93, "electronic_permittivity": 3.74, "refractive_index_at_589_nm": 1.98, "refractive_index_at_589_nm_by_polarisation": {"across c": 2.0, "along c": 1.93}, "birefringence_at_long_wavelengths": 0.07, "birefringence_at_589_nm": 0.075, "abbe_number": 29, "onset_of_direct_absorption_at_1_per_μm_eV": 4.23, "onset_above_band_gap_eV": 0.04, "onset_of_direct_absorption_at_10_per_μm_eV": 4.38, "direct_absorption_at_589_nm_per_μm": 0, "efficiency_of_an_ideal_solar_cell_0.5_μm_thick_by_direct_absorption_percent": 0.0}, "structure": {"cell": {"a": 9.813, "c": 7.91}, "sites": [["Bi", "3a", 0, 0, 0], ["Sc", "9d", 0.5478, 0, 0], ["B", "3b", 0, 0, 0.5], ["B", "9e", 0.4525, 0, 0.5], ["O", "9e", 0.5921, 0, 0.5], ["O", "9e", 0.8597, 0, 0.5], ["O", "18f", 0.019, 0.2108, 0.179]], "relaxed_in": "r²SCAN", "starting_structure": "a calculated one from the Alexandria database"}, "ground_state": {"method": "r²SCAN", "program": "dft", "energy_above_hull_meV_per_atom": 0, "magnetic_order": "none"}, "notes_on_the_results": {"notes": ["Every transition is moved up by 0.92 eV, which without the coupling would make the least direct gap 5.37 eV, as in HSE06. The coupling narrows r²SCAN's least direct gap by 1.13 eV, to 3.31 eV, which the shift makes 4.23 eV. It narrows r²SCAN's band gap by 1.04 eV, and the same change turns the 5.23 eV in HSE06 into 4.19 eV.", "Up to 11 eV, the mean ε₂, smoothed, has peaks of 1.6 at 4.5 eV, 4.7 at 7.6 eV and 3.8 at 9.1 eV.", "Without the coupling, by the same functional and shift, absorption would reach 1 per μm at 5.37 eV, which is 0.14 eV above its band gap of 5.23 eV; the index at 589 nm would be 1.95; the Abbe number would be 35.9; a film's efficiency would be 0.0%.", "The remaining notes are on the crystal's structure and ground state.", "Without spin–orbit coupling, a wide gap in r²SCAN of an oxide of Bi is typically within about 10% of the measured edge of absorption."]}, "run_times": {"this_property": ["r²SCAN single point (20 atoms, 54 k-points): 13 s on 4 vCPUs (AMD EPYC).", "HSE06 single point with band energies (20 atoms, 3×3×3 k-mesh, bands at 4 k-points): 26 s on 16 vCPUs (AMD EPYC).", "r²SCAN+SOC single point with band energies (20 atoms, 54 k-points, with a search for the band edges over many further k-points): 18 s on 16 vCPUs (AMD EPYC).", "r²SCAN+SOC single point with independent-particle optics (20 atoms, 100 k-points, 6,400-point k-mesh for the optics, 134 empty bands): 32 min on 32 vCPUs (AMD EPYC).", "r²SCAN single point with independent-particle optics (20 atoms, 100 k-points, 6,400-point k-mesh for the optics, 67 empty bands): 5.4 min on 16 vCPUs (AMD EPYC).", "r²SCAN single point with independent-particle optics (20 atoms, 100 k-points, 67 empty bands): 3.5 min on 4 vCPUs (AMD EPYC).", "Together these used 19 vCPU-hours."]}}